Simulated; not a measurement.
{"fragment": "cyclo[C(CHCH)CHCHCHCHCH]", "formula": "C8H7", "face": "Mo(321)", "about": "Part of a network of reactions for the thermal atomic layer deposition of Mo on itself. The slab was cut from the crystal at rev-vdW-DF2's lattice (a = 3.149 Å), and is 8.2 Å thick, with its lowest 45% of atoms held. It has narrow (110) terraces, between close-packed steps. In rev-vdW-DF2's tests of this slab with Cl, CO and an adatom, a finer k-mesh than the energies' moved an energy of adsorption by up to 0.02 eV (0.9%), a wider cell (where the site was the same) by 0.010 eV (0.5%), and more held layers by 0.007 eV (0.4%), where the percentages are of those energies' mean size.", "method": "Plane-wave PAW DFT. rev-vdW-DF2 made the structures and vibrations, from starts that learned potentials proposed, and r²SCAN+rVV10, optB88-vdW and RPBE are single points on those structures. optB88-vdW is close kin to rev-vdW-DF2, so their agreement shows little, and RPBE has no dispersion, so it binds large fragments too weakly. A star marks what is adsorbed. Each fragment is alone in its cell on a clean face, where a film that grows is crowded and rough. Energies are electronic, with no zero-point energy unless they say so. The slab is Mo66, with its lowest 30 atoms held, in a cell of 1.11 nm² by 25 Å, with a dipole correction. Its k-mesh is 2×2 shifted for structures and 3×3 for energies, which are extrapolated from a Gaussian smearing of 0.2 eV. Each energy had a search for lower electronic states. rev-vdW-DF2's also tested for a magnet, and the other methods have spin only where it found one. Free molecules and solids were relaxed in rev-vdW-DF2 too, in cells and meshes of their own, and each method has one cutoff for them and the slab. Atoms count as bonded within 1.22 times the sum of their covalent radii plus 0.1 Å, and hollows of different stacking aren't told apart. Wavenumbers are with the slab held still, so by the reduced mass the stretch of a bond to one of its atoms is too low, by up to about half where that atom is much the lighter.", "search": "The learned potential PET-MAD relaxed 112 starts, which were made by docking it at random sites. It then tried 96 changes to the lowest. Another learned potential relaxed 144 more starts. DFT relaxed 5 of the proposed structures.", "known_errors": ["Against 9 binding energies of H, O and small molecules on Ru, Rh and Ir, derived from measurements, the mean absolute error was 0.33 eV (29% of the mean size) in rev-vdW-DF2, 0.49 (43%) in r²SCAN+rVV10, 0.33 (29%) in optB88-vdW and 0.29 (25%) in RPBE. In rev-vdW-DF2, all of them were too strong. RPBE's error is mostly that of NH₃ and two alkanes, which it binds too weakly or not at all. In rev-vdW-DF2, 7 differences between them of over 0.2 eV (0.61 on average) were 25% off, and 100% had the right sign. So rev-vdW-DF2 missed our pass mark (0.2 eV and 25%, with differences under 50% off and 85% right in sign). Trends between faces are barely tested. No measured case had a halogen, a precursor or a large ligand, or was on Mo or a compound.", "A random 75 early fragments were searched again, about three times as hard and from another seed. In rev-vdW-DF2 that found a state over 0.1 eV lower (3% of a mean formation energy) in 6 of them, by at most 0.8 eV. The larger ones among them had had about 50 to 65 starts on PET-MAD, where later ones have 112."], "first_starts_that_became_something_else_on_PET-MAD": {"cyclo[C(CHCH)CCHCHCHCH]* + H*": 9, "cyclo[C(CHCH)CHCHCCHCH]* + H*": 2, "[CH]1[CH][CH]2[CH][CH][C]1[CH][CH]2*": 2, "[CH]1[CH][C]2[CH][CH][CH]([CH]1)[CH]2*": 1, "others": 4}, "formation_energy_eV": {"reaction": "8 CH4(g) → cyclo[C(CHCH)CHCHCHCHCH]* + 12.5 H2(g)", "rev-vdW-DF2": 5.51, "r²SCAN+rVV10": 6.26, "optB88-vdW": 5.72, "RPBE": 8.43, "range": "2.92 eV, 45% of their mean size (0.75 eV without RPBE)", "signs": "agree"}, "in_rev-vdW-DF2": {"bonded": "C to 3 Mo; C to 2 Mo (×3); C to 1 Mo (×4)", "bonds_to_the_slab_Å": {"C1–Mo(s)": [2.2, 2.27, 2.27], "C3–Mo(s)": [2.46, 2.48], "C5–Mo(s)": [2.31], "C6–Mo(s)": [2.46, 2.6], "C8–Mo(s)": [2.23], "C10–Mo(s)": [2.53], "C12–Mo(s)": [2.21], "C14–Mo(s)": [2.4, 2.45]}, "own_bonds_Å": {"C1–C3": 1.48, "C3–C5": 1.47, "C5–C6": 1.46, "C6–C8": 1.45, "C8–C10": 1.45, "C10–C12": 1.43, "C5–C14": 1.47, "C12–C14": 1.45}, "bader_charge_e": -1.8, "bader_charges_e": {"C1": -0.72, "C3": -0.21, "C5": -0.14, "C6": -0.2, "C8": -0.19, "C10": -0.19, "C12": -0.18, "C14": -0.25}, "work_function_eV": {"clean": 4.45, "with_it": 3.9}, "d_band_centre_of_the_bonded_atoms_when_clean_eV": -0.18, "largest_move_of_a_slab_atom_Å": 0.17, "wavenumbers_cm-1": "102 154 187 233 266 287 312 329 415 451 469 477 537 543 583 609 666 694 709 754 779 808 846 898 938 967 976 1054 1069 1089 1142 1204 1265 1305 1311 1348 1360 1387 2803 2919 2925 2974 3037 3072 3074", "poses_and_their_eV_above_it_on_the_structures_mesh": [["C to 3 Mo; C to 2 Mo (×3); C to 1 Mo (×4)", 0.0], ["C to 3 Mo; H to 1 Mo; C to 2 Mo (×4); C to 1 Mo (×3)", 0.0], ["C to 3 Mo (×2); H to 1 Mo; C to 1 Mo (×4); C to 2 Mo (×2)", 0.1], ["C to 3 Mo (×2); H to 1 Mo; C to 1 Mo (×3); C to 2 Mo (×3)", 0.19]], "structure_Å": "C1 0.00 0.00 1.25; H2 -0.50 0.56 2.08; C3 -0.02 -1.48 1.39; H4 -0.91 -1.98 1.81; C5 1.25 -2.19 1.59; C6 1.31 -3.63 1.44; H7 0.37 -4.18 1.55; C8 2.54 -4.37 1.64; H9 2.50 -5.40 1.98; C10 3.75 -3.60 1.88; H11 4.64 -4.16 2.23; C12 3.69 -2.21 2.22; H13 4.50 -1.74 2.78; C14 2.48 -1.46 1.94; H15 2.36 -0.50 2.48; Mo(s) -1.07 -0.58 -0.67; Mo(s) 1.92 -0.03 0.04; Mo(s) -0.19 1.83 0.04; Mo(s) 0.90 -2.45 -0.68; Mo(s) 2.81 -4.33 -0.57; Mo(s) 3.90 -1.85 0.05"}, "run_times": ["a search for a fragment's poses with the learned potential PET-MAD (81 atoms): 523 s on 16 vCPUs (Intel Xeon).", "relaxations with a learned potential, and not DFT (81 atoms): 28 s on one shared H100.", "rev-vdW-DF2 relaxation of a slab, 6 runs (66 to 81 atoms): 29 to 168 s each on 16 vCPUs (AMD EPYC, Intel Xeon).", "rev-vdW-DF2 single point on a slab, with a search for lower electronic states, 4 runs (66 to 81 atoms): 16 to 1,051 s each on 16 vCPUs (AMD EPYC, Intel Xeon).", "r²SCAN+rVV10 single point on a slab, with a search for lower electronic states, 2 runs (66 to 81 atoms): 117 to 148 s each on 16 vCPUs (AMD EPYC).", "optB88-vdW single point on a slab, with a search for lower electronic states, 2 runs (66 to 81 atoms): 36 to 47 s each on 16 vCPUs (AMD EPYC).", "RPBE single point on a slab, with a search for lower electronic states, 2 runs (66 to 81 atoms): 34 to 51 s each on 16 vCPUs (AMD EPYC).", "rev-vdW-DF2 force constants of an adsorbate by finite differences in the DFT code, 3 runs (81 atoms): 422 to 998 s each on 16 vCPUs (AMD EPYC, Intel Xeon)."]}